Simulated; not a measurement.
{"formula": "La8Ru3Ir2", "space_group": "C2/m", "property": "Mössbauer parameters", "of": {"nucleus": "193Ir"}, "method": {"name": "r²SCAN", "program": "dft", "known_error": "These runs use's own PAW data, which differ from the ground state's."}, "notes": ["Spin–orbit coupling is left out, which can move the gradients at and beside Ir. In our tests it moved some heavy elements' by next to nothing, and Bi's in Bi₂Se₃ by over half."], "caution": "The crystal's structure or ground state is in some doubt; see the notes after the results.", "values": {"sites": {"Ir": {"isomer_shift_mm_per_s": 3.15, "quadrupole_splitting_mm_per_s": -2.9, "Vzz_1e21_V_per_m2": -18.1, "asymmetry": 0.48, "Vzz_axis": "along a (towards a neighbouring Ru)"}}}, "structure": {"cell": {"a": 12.92, "b": 8.536, "c": 7.092, "beta": 90.26}, "sites": [["La", "4i", 0.1115, 0, 0.3288], ["La", "4i", 0.3838, 0, 0.6599], ["La", "8j", 0.1285, 0.2492, 0.834], ["Ru", "2a", 0, 0, 0], ["Ru", "4h", 0, 0.2686, 0.5], ["Ir", "4i", 0.2467, 0, 0.9952]], "relaxed_in": "r²SCAN", "starting_structure": "a calculated one from the Alexandria database"}, "ground_state": {"method": "r²SCAN", "program": "dft", "energy_above_hull_meV_per_atom": 36, "magnetic_order": "none"}, "notes_on_the_results": {"notes": ["The parameters are for atoms at rest. Velocities are for the γ ray of 73 keV. The splitting has the sign of eQVzz, for the ground level's tabulated quadrupole moment Q of +751 mb (Stone, IAEA, INDC(NDS)-0833, 2021).", "By Löwdin's projections in the DFT code, Ir's d orbitals hold 8.13 electrons, and dxy + dx²−y² − (dxz + dyz)/2 − dz² is +0.06, with z along the axis of Vzz. These counts move charge from anions to cations, so they compare only between sites with like neighbours, and to about 0.03 electron. A positive imbalance makes Vzz more positive, but uneven p orbitals, which aren't counted, often outweigh it.", "The isomer shift is against Ir metal, from the density at the nucleus by a straight line that is fitted to the measured shifts of 7 sites. So few sites make the known error itself unsure, and five of them are complex ions, which we calculated in salts of our own choice.", "The remaining notes are on the crystal's structure and ground state.", "Started from a learned potential's guess instead, DFT relaxes the crystal into another form, with space group C2/m and 29.89 Å³ per atom, which is 9 meV per atom lower.", "Another structure of this formula, one from Alexandria in space group C2/m too but with its atoms arranged differently, lies 8 meV per atom below the crystal."]}, "run_times": {"this_property": ["r²SCAN single point with electric field gradients (13 atoms, 480 k-points): 90 s on 16 vCPUs (Intel Xeon).", "r²SCAN single point with electric field gradients on a coarser k-mesh as a check (13 atoms, 240 k-points): 1.8 min on 4 vCPUs (Intel Xeon).", "r²SCAN single point (13 atoms, 240 k-points): 33 s on 16 vCPUs (AMD EPYC).", "Together these used 40 vCPU-minutes."]}}